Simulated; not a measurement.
{"reaction": "Fe(nacnac)3 → Fe(nacnac)2 + nacnac", "what": "Loss of nacnac from tris(N,N'-dimethyl-2,4-pentanediiminato)iron as a radical, in the gas", "ligands": {"nacnac": "N,N'-dimethyl-2,4-pentanediiminato"}, "about": "Each species is calculated as one uncharged molecule in vacuum, in its lowest form found, whatever its form in a real solid, liquid or vapour. Molecules are chosen to fill series, and some have never been made.", "series": ["Loss of nacnac from M(nacnac)3 as a radical, in the gas", "Loss of X from FeX3 as a radical, in the gas"], "method": {"program": "The DFT code, in Gaussian basis sets, with all electrons and scalar relativity (X2C).", "structures": "Shapes, conformers and spins were searched with the learned potential OrbMol-v2. The lowest few of each spin were then relaxed in PBE0-D3(BJ), which also gave the harmonic vibrations. That used x2c-TZVPPall on C and H, and the energies' basis on other atoms.", "energies": "Single points on those structures, each with a search for lower electronic states, in x2c-TZVPPall (quadruple zeta from K on) with added diffuse functions, and with no counterpoise correction. Open shells are unrestricted, and so is a singlet where that lowers it. Each species has the spin that is lowest in ωB97M-V, which is the main method. ωB97M(2) is a double hybrid. Its second-order term can fail badly for a partly filled d shell, above all in the first row.", "thermal_terms": "An ideal gas at 1 bar, of rigid rotors with PBE0-D3(BJ)'s unscaled harmonic vibrations. The entropy of modes under about 100 cm⁻¹ is damped by Grimme's formula. Only one conformer counts, so entropies and free energies of floppy molecules are rough. All the methods share these terms, and the spin–orbit shift.", "charges_and_bond_orders": "Intrinsic charges and spin populations come from the DFT code's own form of intrinsic atomic orbitals, and bond orders are Wiberg–Mayer indices in similar orbitals.", "spin_orbit_coupling": "Only degenerate radicals' first-order lowering is counted, from their PBE0 orbitals, or for a free atom from the DFT code's built-in PBE atom."}, "check_against_measurements": "This reaction counts as unchecked, as the check had too few cases like it. On 30 measured transition metals' bond enthalpies (nearly all to F, Cl or methyl, and none of them to Zr or Hf), ωB97M-V is off by a mean of 18 kJ/mol (4.8%), and passes the marks that were set beforehand.", "check_of_the_search": "Of 139 random reactions that were searched again, with 2.5 times the effort and other random starts, 0 of 263 species and 2 of 32 saddles came out over 4 kJ/mol lower. The largest fall in a barrier was 41 kJ/mol (13%). The reaction enthalpies moved by a mean of 0.1 kJ/mol (0.04%). That leaves out 1 whose repeat hadn't ended.", "doubts": ["Some of these results are doubtful; see the notes after them."], "products_less_reactants": {"enthalpy_at_298_K_kJ_per_mol": {"ωB97M-V": 159.8, "PBE0-D3(BJ)": 111.4, "r²SCAN-D4": 174.7, "ωB97M(2)": 244.8}, "agreement": "The 4 values agree on its sign. They span 133 kJ/mol, or 83% of ωB97M-V's.", "its_parts_kJ_per_mol": {"ωB97M-V electronic energy": 181.4, "spin–orbit shift": 0.0, "PBE0-D3(BJ) zero-point energy": -32.5, "heating to 298 K": 10.9}, "PBE0-D3(BJ)_entropy_at_298_K_J_per_mol_K": 312, "ωB97M-V_Gibbs_energy_at_1_bar_kJ_per_mol": {"298 K": 67, "500 K": 7, "700 K": -51}, "D3(BJ)_dispersion's_part_of_PBE0's_value_kJ_per_mol": 76.0}, "the_broken_bond_in_PBE0-D3(BJ)": {"ligand": "nacnac", "binds": "by 2 of its 2 possible donor atoms", "distances_Å": {"Fe–N": [2.047, 2.047]}, "sum_of_those_bonds'_orders": 0.77, "ligand's_intrinsic_charge_e": -0.47, "ligand's_Bader_charge_e": -0.54, "electronic_energy_to_part_the_unrelaxed_fragments_kJ_per_mol": 325, "their_relaxation_afterwards_kJ_per_mol": {"the rest": -143, "the ligand": -49}}, "ceilings_on_the_rate": {"method": "A rough ceiling, as no path was searched: the equilibrium constant, times the rate at which the two products would rejoin if every collision of hard spheres 5 Å across did so, and at most kT/h. A barrier to rejoining, a change of spin or the need to line up makes the real rate lower, perhaps by powers of ten. It's the forward rate alone, in the high-pressure limit, so a small molecule at a reactor's pressure can be far slower, and a surface far faster. The rates aren't checked against measurements, and an error of 10 kJ/mol changes one 8-fold at 300 °C. The methods share their entropies, whose error can be tenfold too, and isn't in the spread.", "200 °C": {"log10_of_the_rate_per_s": {"ωB97M-V": 8.0, "PBE0-D3(BJ)": 13.0, "r²SCAN-D4": 6.3, "ωB97M(2)": -1.4}, "spread_across_methods_in_powers_of_ten": 14.4, "at the cap that kT/h sets": ["PBE0-D3(BJ)"], "in_ωB97M-V": {"set_by": "the products' parting", "ΔH_kJ_per_mol": 160, "log10_of_the_prefactor_of_exp(−ΔH/RT)_per_s": 25.7}}, "300 °C": {"log10_of_the_rate_per_s": {"ωB97M-V": 10.9, "PBE0-D3(BJ)": 13.1, "r²SCAN-D4": 9.5, "ωB97M(2)": 3.2}, "spread_across_methods_in_powers_of_ten": 9.9, "at the cap that kT/h sets": ["PBE0-D3(BJ)"], "in_ωB97M-V": {"set_by": "the products' parting", "ΔH_kJ_per_mol": 160, "log10_of_the_prefactor_of_exp(−ΔH/RT)_per_s": 25.5}}, "400 °C": {"log10_of_the_rate_per_s": {"ωB97M-V": 12.9, "PBE0-D3(BJ)": 13.1, "r²SCAN-D4": 11.8, "ωB97M(2)": 6.3}, "spread_across_methods_in_powers_of_ten": 6.8, "at the cap that kT/h sets": ["PBE0-D3(BJ)"], "in_ωB97M-V": {"set_by": "the products' parting", "ΔH_kJ_per_mol": 159, "log10_of_the_prefactor_of_exp(−ΔH/RT)_per_s": 25.3}}}, "species": [{"species": "Fe(nacnac)3", "name": "tris(N,N'-dimethyl-2,4-pentanediiminato)iron", "formula": "C21H39FeN6", "spin": "doublet", "⟨S²⟩_in_ωB97M-V": 0.768, "spins_tried": ["doublet", "quartet", "sextet"], "electronic_energies_of_other_low_spins_over_this_one_kJ_per_mol": {"sextet": {"ωB97M-V": 25.5, "PBE0-D3(BJ)": -11.5, "r²SCAN-D4": 34.7, "ωB97M(2)": 102.7}, "quartet": {"ωB97M-V": 52.7, "PBE0-D3(BJ)": 32.6, "r²SCAN-D4": 53.7, "ωB97M(2)": 100.0}}, "starts_relaxed": {"by the learned potential": 102, "by DFT, until clearly higher": 3}, "in_PBE0-D3(BJ)": {"bonds_to_the_centre": [{"ligand": "nacnac", "count": 1, "binds": "by 2 of its 2 possible donor atoms", "distances_Å": {"Fe–N": [2.047, 2.047]}, "sum_of_those_bonds'_orders": 0.77, "ligand's_intrinsic_charge_e": -0.47}, {"ligand": "nacnac", "count": 2, "binds": "by 2 of its 2 possible donor atoms", "distances_Å": {"Fe–N": [1.954, 1.964]}, "sum_of_those_bonds'_orders": 0.94, "ligand's_intrinsic_charge_e": -0.36}], "angles_degrees": {"N–Fe–N": [86, 87, 88, 90, 91, 95, 96, 174, 178]}, "centre's_charge_e": {"intrinsic": 1.19, "Bader": 1.47}, "centre's_intrinsic_spin_population": 0.97, "dipole_moment_D": 0.46, "highest_filled_level_eV": -4.66, "orbital_gap_eV": 3.75, "zero_point_energy_kJ_per_mol": 1544.6, "entropy_at_298_K_J_per_mol_K": 795, "strongest_harmonic_infrared_bands_[cm⁻¹,km/mol]": [[1543, 426], [1561, 472], [1583, 325], [1635, 618], [3074, 150]], "atoms_Å": "Fe 0.000 0.000 0.000; C -3.546 0.658 -2.539; C -2.446 0.853 -1.527; N -1.570 -0.100 -1.310; C -1.621 -1.225 -2.227; C -2.446 2.102 -0.893; C -1.547 2.579 0.070; C -1.838 3.969 0.574; N -0.526 1.902 0.545; C 0.145 2.494 1.689; H -4.289 1.447 -2.447; H -3.153 0.685 -3.559; H -4.042 -0.306 -2.413; H -1.839 -0.910 -3.250; H -2.380 -1.964 -1.942; H -0.658 -1.721 -2.242; H -3.235 2.780 -1.181; H -2.577 4.454 -0.059; H -2.233 3.944 1.593; H -0.937 4.584 0.596; H -0.559 2.970 2.375; H 0.661 1.719 2.244; H 0.882 3.251 1.397; C -1.395 -1.930 3.561; C -0.501 -1.291 2.535; N -1.023 -0.574 1.562; C -2.444 -0.308 1.608; C 0.874 -1.497 2.690; C 1.873 -0.740 2.073; C 3.262 -0.862 2.634; N 1.633 0.095 1.087; C 2.678 1.047 0.766; H -0.825 -2.608 4.192; H -1.853 -1.176 4.207; H -2.209 -2.485 3.090; H -3.029 -1.173 1.263; H -2.788 -0.059 2.615; H -2.685 0.525 0.957; H 1.183 -2.163 3.484; H 3.995 -0.996 1.836; H 3.323 -1.708 3.315; H 3.547 0.036 3.188; H 3.068 1.539 1.661; H 3.515 0.574 0.245; H 2.277 1.818 0.115; C 2.043 -3.696 -0.697; C 1.617 -2.259 -0.799; N 0.449 -1.884 -0.327; C -0.479 -2.937 0.037; C 2.484 -1.389 -1.464; C 2.140 -0.118 -1.937; C 3.065 0.493 -2.952; N 1.066 0.537 -1.547; C 0.743 1.770 -2.229; H 1.905 -4.073 0.319; H 3.090 -3.801 -0.974; H 1.454 -4.333 -1.362; H -0.555 -3.699 -0.744; H -1.468 -2.514 0.180; H -0.190 -3.432 0.969; H 3.426 -1.798 -1.801; H 3.335 1.516 -2.680; H 2.594 0.539 -3.937; H 3.973 -0.099 -3.043; H 1.362 2.605 -1.873; H -0.293 2.034 -2.044; H 0.882 1.696 -3.311"}}, {"species": "Fe(nacnac)2", "name": "bis(N,N'-dimethyl-2,4-pentanediiminato)iron", "formula": "C14H26FeN4", "spin": "quintet", "⟨S²⟩_in_ωB97M-V": 6.028, "spins_tried": ["singlet", "triplet", "quintet"], "electronic_energies_of_other_low_spins_over_this_one_kJ_per_mol": {"triplet": {"ωB97M-V": 28.4, "PBE0-D3(BJ)": 44.9, "r²SCAN-D4": 17.4, "ωB97M(2)": -9.0}, "broken-symmetry singlet (a mixture of spins, with ⟨S²⟩ = 0.97 in ωB97M-V)": {"ωB97M-V": 72.7, "PBE0-D3(BJ)": 81.2, "r²SCAN-D4": 33.4, "ωB97M(2)": 22.9}}, "starts_relaxed": {"by the learned potential": 74, "by DFT, until clearly higher": 4}, "in_PBE0-D3(BJ)": {"bonds_to_the_centre": [{"ligand": "nacnac", "count": 2, "binds": "by 2 of its 2 possible donor atoms", "distances_Å": {"Fe–N": [1.995, 1.995]}, "sum_of_those_bonds'_orders": 0.73, "ligand's_intrinsic_charge_e": -0.66}], "angles_degrees": {"N–Fe–N": [94, 117, 118]}, "centre's_charge_e": {"intrinsic": 1.3, "Bader": 1.36}, "centre's_intrinsic_spin_population": 3.69, "dipole_moment_D": 0.0, "highest_filled_level_eV": -4.68, "orbital_gap_eV": 4.29, "zero_point_energy_kJ_per_mol": 1015.7, "entropy_at_298_K_J_per_mol_K": 672, "strongest_harmonic_infrared_bands_[cm⁻¹,km/mol]": [[1426, 363], [1540, 757], [1581, 327], [1607, 372], [3002, 322]], "atoms_Å": "Fe 0.000 0.000 0.000; C 3.066 -2.941 0.922; C 2.373 -1.709 0.410; N 1.074 -1.569 0.605; C 0.348 -2.605 1.305; C 3.170 -0.767 -0.256; C 2.797 0.458 -0.829; C 3.889 1.260 -1.481; N 1.563 0.928 -0.823; C 1.289 2.204 -1.445; H 2.953 -3.034 2.005; H 4.128 -2.915 0.690; H 2.639 -3.844 0.481; H 0.397 -3.573 0.792; H 0.712 -2.755 2.328; H -0.704 -2.323 1.370; H 4.218 -1.019 -0.338; H 4.846 0.749 -1.407; H 3.671 1.433 -2.538; H 3.986 2.243 -1.014; H 0.226 2.429 -1.347; H 1.528 2.210 -2.515; H 1.843 3.027 -0.978; C -3.032 1.975 2.411; C -2.354 1.213 1.305; N -1.055 0.990 1.375; C -0.312 1.484 2.513; C -3.168 0.778 0.249; C -2.812 0.054 -0.899; C -3.919 -0.270 -1.864; N -1.582 -0.346 -1.165; C -1.328 -1.088 -2.380; H -2.906 1.469 3.371; H -4.097 2.080 2.216; H -2.602 2.973 2.521; H -0.358 2.576 2.603; H -0.663 1.060 3.461; H 0.738 1.210 2.402; H -4.214 1.036 0.330; H -4.019 -1.350 -1.997; H -3.715 0.153 -2.851; H -4.870 0.122 -1.512; H -0.266 -1.331 -2.434; H -1.580 -0.517 -3.282; H -1.883 -2.032 -2.420"}}, {"species": "nacnac", "name": "the neutral radical of the N,N'-dimethyl-2,4-pentanediiminato ligand", "formula": "C7H13N2", "smiles": "C[N]C(C)=CC(C)=NC", "spin": "doublet", "⟨S²⟩_in_ωB97M-V": 0.799}], "notes_on_the_results": {"doubts": ["Without the double hybrid the functionals' values of the reaction energy still span 63 kJ/mol, and no CCSD(T) decides between them.", "The reaction energy by ωB97M(2) lies 70 kJ/mol outside the range of ωB97M-V, PBE0-D3(BJ) and r²SCAN-D4. Either side may be wrong, as where one determinant describes a species badly.", "The methods disagree on the spin of Fe(nacnac)3: the sextet is lower in PBE0-D3(BJ). Every value is for the doublet.", "The methods disagree on the spin of Fe(nacnac)2: the triplet is lower in ωB97M(2). Every value is for the quintet."]}, "run_times": ["search over shapes, conformers and spins, with the learned potential OrbMol-v2, 3 runs (22 to 67 atoms): 84 to 1,311 s each on 4 vCPUs (AMD EPYC, Intel Xeon).", "PBE0-D3(BJ) relaxations and vibrations, in the DFT code (67 atoms): 536 s on one H200.", "single points in four functionals, with PBE0's charges and bond orders, in the DFT code, 3 runs (67 atoms): 78 to 107 s each on one H200.", "PBE0-D3(BJ) relaxations and vibrations, in the DFT code (45 atoms): 22,796 s on 16 vCPUs (AMD EPYC).", "single points in four functionals, with PBE0's charges and bond orders, in the DFT code, 3 runs (45 atoms): 967 to 1,538 s each on 16 vCPUs (AMD EPYC, Intel Xeon).", "PBE0-D3(BJ) relaxations and vibrations, in the DFT code (22 atoms): 94 s on 8 vCPUs (AMD EPYC).", "single points in four functionals, with PBE0's charges and bond orders, in the DFT code (22 atoms): 58 s on 8 vCPUs (AMD EPYC).", "PBE0-D3(BJ) single points of the two unrelaxed fragments, in the DFT code (45 atoms): 37 s on 32 vCPUs (AMD EPYC)."]}